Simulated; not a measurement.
{"formula": "VPt2Ag", "space_group": "P4/mmm", "property": "relaxed structure and formation energy", "method": {"name": "r²SCAN", "program": "our DFT code", "known_error": "On magnetic metals in our tests, it missed measured formation enthalpies by 0.08 eV per atom and volumes by 2% on average. Its competing phases and elements may have used any of our builds. Put on one zero, their energies agreed within 0.13 meV per atom in nine of ten, but about one magnetic run in fifty ended in another state."}, "notes": ["A learned potential took the relaxation's first steps, and DFT finished it. No distortion of lower symmetry was looked for, except any that an order of spins or orbitals brings, so the crystal may be unstable against one.", "The values with spin–orbit coupling rest on a further run, with no atom moved and the spins started along c. All the others leave it out. In our tests on six compounds, our DFT code and VASP differed by 0.01 eV per atom on average in the coupling's effect on the formation energy.", "The hull is built from a list of measured and predicted phases of these elements, in the same method. Most of those were relaxed by a learned potential and then loosely by DFT, which in a few left the potential's cell as it was.", "In our tests the cohesive energies of 22 transition metals missed by 0.4 eV per atom on average, and a compound carries its elements' errors in proportion.", "The states at the Fermi level are averaged over about 0.1 eV.", "The formation energy is relative to bcc V, fcc Pt and fcc Ag.", "Our list of phases has no other structure of this formula, so none was compared.", "r²SCAN can give a metal moments that are too large, or that the real one lacks, and can choose the wrong order."], "caution": "Some of these results are doubtful; see the notes after them.", "values": {"formation_energy_eV_per_atom": -0.415, "energy_above_hull_meV_per_atom": 46, "cohesive_energy_eV_per_atom": 5.14, "band_gap_eV": 0.0, "states_at_fermi_level_per_eV_per_atom": 0.73, "unenhanced_sommerfeld_coefficient_mJ_per_K2_per_mol_of_atoms": 1.71, "density_g_per_cm3": 14.93, "volume_Å3_per_atom": 15.27, "magnetic_order": "antiferromagnetic", "kind_of_order_is_decided_in_this_method": true, "net_moment_μB_per_formula_unit": 0.0, "formation_energy_with_spin_orbit_eV_per_atom": -0.399, "band_gap_with_spin_orbit_eV": 0.0, "states_at_fermi_level_with_spin_orbit_per_eV_per_atom": 0.69, "dimensions_of_bonding": 3, "is_polar": false, "nearest_neighbours_Å": {"V–Pt": 2.65, "Ag–Ag": 2.79}, "neighbours": {"V": "8 Pt at 2.65 Å and 4 V at 2.79 Å [cuboctahedron]", "Pt": "4 V at 2.65 Å, 4 Pt at 2.79 Å and 4 Ag at 2.92 Å [cuboctahedron]", "Ag": "4 Ag at 2.79 Å and 8 Pt at 2.92 Å [cuboctahedron]"}, "shortest_distances_of_other_pairs_Å": {"V–Ag": 3.93}, "lowest_mixture_of_other_formulas": [{"formula": "VPt2", "space_group": "Immm", "share_of_atoms": 0.75, "formation_energy_eV_per_atom": -0.615, "structure_is_from": "the Materials Project"}, {"formula": "Ag", "share_of_atoms": 0.25}], "energy_above_that_mixture_meV_per_atom": 46}, "structure": {"cell": {"a": 2.788, "c": 7.855}, "sites": [["V", "1a", 0, 0, 0], ["Pt", "2h", 0.5, 0.5, 0.2257], ["Ag", "1b", 0, 0, 0.5]], "relaxed_in": "r²SCAN", "before_relaxation": {"source": "a calculated one from the Alexandria database", "space_group": "P4/mmm", "cell": {"a": 2.803, "c": 7.878}, "sites": [["V", "1a", 0, 0, 0], ["Pt", "2h", 0.5, 0.5, 0.2238], ["Ag", "1b", 0, 0, 0.5]]}}, "notes_on_the_results": {"notes": ["In its magnetic order, a distortion strains the crystal by up to 0.5%, which is averaged out in the structure that is given."]}, "run_times": {"relaxation_and_ground_state": ["The learned potential PET-OMat, first guess at the structure, which DFT may not use (4 atoms): 9 s on 4 vCPUs (AMD EPYC).", "Our DFT code, r²SCAN single point, 14 runs: from 6 s (4 atoms, 768 k-points, light settings) to 30 s (8 atoms, 400 k-points, spin-polarised, light settings) on 4 vCPUs (Intel Xeon), summing to 3.3 min.", "Our DFT code, r²SCAN single point (8 atoms, 1,728 k-points, spin-polarised): 30 s on 16 vCPUs (Intel Xeon).", "Our DFT code, r²SCAN relaxation, 4 runs (4 atoms, 588 k-points, spin-polarised): from 10 s (5 steps) to 24 s (6 steps) on 4 vCPUs, summing to 71 s.", "Our DFT code, r²SCAN relaxation, 4 runs: from 11 s (4 atoms, 3,456 k-points, 5 steps) to 46 s (8 atoms, 1,728 k-points, spin-polarised, 4 steps) on 16 vCPUs (Intel Xeon), summing to 88 s.", "Our DFT code, r²SCAN single point with band energies (8 atoms, 1,728 k-points, bands at 304 k-points, spin-polarised): 48 s on 16 vCPUs (Intel Xeon).", "Our DFT code, r²SCAN single point with density of states (8 atoms, 144 k-points, 1,152-point k-mesh for the density of states, spin-polarised): 17 s on 16 vCPUs (Intel Xeon).", "Our DFT code, r²SCAN+SOC single point with density of states (8 atoms, 144 k-points, 1,152-point k-mesh for the density of states): 48 s on 16 vCPUs (Intel Xeon).", "Together these used 80 vCPU-minutes."]}}